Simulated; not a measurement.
{"formula": "Ca6Pb2N", "space_group": "Fm-3m", "property": "plasma frequency and Fermi velocity", "method": {"name": "r²SCAN", "program": "The DFT code and BoltzTraP2 26.3.1", "known_error": "In our tests on 28 metals, its plasma frequencies missed the measured ones by 13% in the median and were mostly too high, most of all in the magnets Fe and FeSn, at 1.7 and 2.6 times the measured."}, "notes": ["These are the figures of the magnetic order that is given, and can change much with that order.", "The remaining notes are on the crystal's structure and ground state.", "r²SCAN can give a metal moments that are too large, or that the real one lacks, and can choose the wrong order."], "caution": "Some of these results are doubtful; see the notes after them.", "structure": {"cell": {"a": 9.96}, "sites": [["Ca", "24e", 0.2378, 0, 0], ["Pb", "8c", 0.25, 0.25, 0.25], ["N", "4a", 0, 0, 0]], "relaxed_in": "r²SCAN", "starting_structure": "a calculated one from the Alexandria database"}, "values": {"plasma_frequency_eV": null, "rms_fermi_velocity_1e5_m_per_s": null, "resistivity_times_mean_free_path_1e-16_ohm_m2": null, "spin_polarisation_of_current_percent": null}, "ground_state": {"method": "r²SCAN", "program": "dft", "energy_above_hull_meV_per_atom": 0, "magnetic_order": "ferromagnetic"}, "notes_on_the_results": {"notes": ["BoltzTraP2 interpolated the bands from 9880 irreducible k-points. The sums over the Fermi surface are at 300 K, without spin–orbit coupling. The plasma frequency is Drude's, unscreened. All electrons are taken to have one mean free path λ, which isn't calculated. Correlations that make electrons heavier are left out. The figures below failed a check, so they are only a guide, and aren't given as values.", "The plasma frequency is 0.11 eV in all directions. The root-mean-square velocity is 3.75 × 10⁵ m/s.", "The resistivity times λ is 19000 × 10⁻¹⁶ Ω m² in all directions. A product of over 999 isn't given as a value, since it is only rough, and the k-mesh's noise can make it far too low.", "The mean plasma frequency is 0.01 eV for the majority spin and 0.11 eV for the minority spin, which add in squares. In these sums the two spins have 0.00 and 0.00 states per eV and atom. With one relaxation time, the current's spin polarisation is 97%, in favour of the minority spin.", "With under 0.02 states per eV and atom at the Fermi level the sums are unsure, since the k-meshes may miss or misjudge such small pockets of carriers. The valence and conduction bands overlap by next to nothing, if at all, so the number of carriers depends strongly on the temperature.", "A plasma frequency under 0.2 eV may be mostly the k-mesh's noise."]}, "run_times": {"this_property": ["r²SCAN single point with band energies (9 atoms, 7×7×7 k-mesh, bands at 20 k-points, spin-polarised): 27 s on 4 vCPUs (Intel Xeon).", "r²SCAN single point with band energies, 22 runs (9 atoms, 7×7×7 k-mesh, spin-polarised): from 11 s (bands at 45 k-points) to 77 s (bands at 1,218 k-points) on 16 vCPUs, summing to 14 min.", "BoltzTraP2, band interpolation and Boltzmann transport, 6 runs (9 atoms, 7 bands): from 3 s (45 irreducible k-points) to 42 s (1,330 irreducible k-points) on 4 vCPUs (AMD EPYC), summing to 66 s.", "BoltzTraP2, band interpolation and Boltzmann transport, 2 runs (9 atoms, 7 bands): 2.1 min (3,654 irreducible k-points) and 16 min (9,880 irreducible k-points) on 32 vCPUs (AMD EPYC).", "Together these used 13 vCPU-hours."]}}